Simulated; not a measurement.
{"formula": "HgCdS2", "space_group": "Pna2_1", "property": "point defect", "of": {"defect": "Li on Hg's site"}, "method": {"name": "r²SCAN+rVV10 supercell at one k-point, searched from several starting structures in PBEsol, corrected for its size, and set against HSE06's band edges", "program": "VASP 6.6.1, with our DFT code for the band edges and the permittivity, and pydefect 0.10.1 for the correction", "known_error": "Twenty-four acceptors' levels were 0.26 eV from measured ones on average, and mostly too deep; formation energies were 0.5 eV off for Schottky and Frenkel pairs, nearly all in halides, and a like calculation of neutral oxygen vacancies was 0.8 eV off."}, "notes": ["Charges from +1 to −1 were calculated, in a supercell of 48 atoms whose images lie 9.9 Å apart. There, at one mean-value k-point, away from Γ, VASP relaxed ten defect structures with PBEsol, and then, with r²SCAN+rVV10, the best at each charge that the defect held. A relaxation stops, often at its first step in the second functional, once it is predicted to gain under 4 meV more in the first or 8 meV in the second, and that gain is counted. One that runs out of steps may have up to 50 meV left. The size correction (after Kumagai and Oba) uses a static permittivity of 12.5 to 13.8 by axis.", "The remaining notes are on the crystal's structure and ground state.", "Without spin–orbit coupling, a narrow gap in r²SCAN+rVV10 of a compound of Sb, Te, Hg or Tl can be too wide as well as too narrow."], "caution": "Some of these results are doubtful; see the notes after them.", "structure": {"cell": {"a": 7.2, "b": 8.304, "c": 6.777}, "sites": [["Hg", "4a", 0.0834, 0.1245, 0], ["Cd", "4a", 0.0838, 0.6245, 0.0002], ["S", "4a", 0.0821, 0.6237, 0.6261], ["S", "4a", 0.0844, 0.1269, 0.6224]], "relaxed_in": "r²SCAN+rVV10", "starting_structure": "a calculated one from the Alexandria database"}, "values": {"host_band_gap_eV": 1.32, "stable_charges": [1, -1], "further_charges_may_be_stable": true, "transition_levels": [{"charges": "+1/-1", "above_valence_band_eV": 0.13, "below_conduction_band_eV": 1.19}], "formation_energy_with_fermi_level_at_valence_band_top_eV": {"+1": 0.74, "-1": 1.0}, "formation_energy_with_fermi_level_in_mid_gap_eV": 0.34, "growth_for_these_energies": {"favours_the_defect": "most", "chemical_potentials_from_elements_at_0_K_eV": {"Li": -2.27, "Hg": -0.48}, "in_equilibrium_with": ["the phases into which the crystal would decompose, in its place", "elemental S", "solid HgS from the Materials Project", "solid Li₂S from the Materials Project"]}}, "ground_state": {"method": "r²SCAN+rVV10", "program": "our DFT code", "energy_above_hull_meV_per_atom": 25, "magnetic_order": "none"}, "notes_on_the_results": {"notes": ["Aligned by the mean electrostatic potential, HSE06's valence-band top lies 0.35 eV below r²SCAN+rVV10's, and its conduction-band bottom 0.29 eV above r²SCAN+rVV10's, whose gap is 0.69 eV with the supercell's settings. These values leave out spin–orbit coupling, which narrows the ground state's gap by 0.03 eV. Unless it is said below, a deep level stays put while those edges move, so its depth changes by that edge's shift.", "The level (+1/−1) takes more than one electron at once, but there the charge 0 lies 0.08 eV higher by a hydrogen-like estimate, so near that a negative U isn't shown.", "At a charge of −1, it has 4 S at 2.44 Å, where Hg had 4 S at 2.55 Å. At a charge of +1, it has 4 S at 2.31 to 2.42 Å, where Hg had 4 S at 2.55 Å, and lies 0.4 Å off the site, and 2 S atoms have moved 1.0 to 1.1 Å off their sites, and two S have formed a bond of 2.11 Å.", "These energies put the crystal 25 meV per atom above its competing phases of other formulas, which is within the functional's error, so it is taken as level with them, which narrows the chemical potentials' range or fixes them.", "With the Fermi level less than 0.32 eV below the conduction-band bottom its energy is below zero, so it would form until it had pushed the Fermi level back.", "The level (+1/−1) lies inside r²SCAN's own valence band, and would leave the gap if it moved with that edge to HSE06's. This Li has no valence electron left to give once the defect's charge is −1, so at +1 the further holes are on the host's atoms. Only the nearest neighbours are listed, so longer bonds may be left out."]}, "run_times": {"this_property": ["Our DFT code, r²SCAN single point, 2 runs (16 atoms): 27 s (36 k-points) and 38 s (96 k-points) on 4 vCPUs (AMD EPYC).", "Our DFT code, r²SCAN single point with band energies (16 atoms, 72 k-points, bands at 93 k-points): 34 s on 16 vCPUs (AMD EPYC).", "Our DFT code, r²SCAN single point with band energies (16 atoms, 72 k-points, bands at 4 k-points): 43 s on 4 vCPUs (AMD EPYC).", "Our DFT code, HSE06 single point (16 atoms, 54 k-points): 2.0 min on 32 vCPUs (AMD EPYC).", "Our DFT code, r²SCAN single point with band energies (16 atoms, 54 k-points, bands at 4 k-points): 18 s on 4 vCPUs (AMD EPYC).", "Our DFT code, r²SCAN DFPT Γ-point phonons, permittivity and Born charges with their ground state (16 atoms, 96 k-points, further k-points of its own for the field's response): 5.4 min on 16 vCPUs (AMD EPYC).", "pydefect, finite-size charge corrections, 12 runs: 2 to 3 s each on 4 vCPUs (AMD EPYC), summing to 28 s.", "Its runs, timed or not, include those on the perfect crystal, and any on an element, but not those behind its hull of competing phases."]}}